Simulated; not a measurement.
{"formula": "MoS2", "space_group": "P6_3/mmc", "property": "Seebeck coefficient against doping and temperature", "of": {"carriers": "holes"}, "method": {"name": "Boltzmann equation at a constant relaxation time, on HSE06's bands with spin–orbit coupling, as our own script fitted them to its levels and r²SCAN's", "program": "The DFT code and BoltzTraP2 26.3.1", "known_error": "In our only tests with gaps over 1 eV in r²SCAN, on three oxides and TiCoSb, whose gaps reach 2.2 eV, it fell short of all 14 measured coefficients, typically by a third. Our checks add no k-points between the lines that a note describes, so a value can occasionally be off by several times what they show, above all where many bands cross near an edge, as in a supercell."}, "notes": ["Each mass is that of one parabolic band with as many holes and the same conductivity or Seebeck coefficient.", "The values without an axis are for grains of all orientations side by side.", "While one sign of carrier conducts, the coefficient depends on how the relaxation time changes with energy, and not on its length. The second set of values has scattering in proportion to the density of states, which in doped crystals missed measurements by more, nearly always falling short, and sometimes had the wrong sign.", "Doping only moves the Fermi level in the static crystal's bands, which is crude at 10²¹ per cm³. Phonon drag and polarons are left out, and whether the crystal can be so doped or so heated isn't calculated.", "The remaining notes are on the crystal's structure and ground state.", "A crystal with this formula and space group has been made, but this one began from another, predicted structure, and needn't have the same arrangement of atoms.", "The gap in r²SCAN+rVV10 is typically 20 to 30% too narrow, by our tests."], "caution": "Some of these results are doubtful; see the notes after them.", "structure": {"cell": {"a": 3.171, "c": 13.567}, "sites": [["Mo", "2c", "1/3", "2/3", 0.25], ["S", "4e", 0, 0, 0.1353]], "relaxed_in": "r²SCAN+rVV10", "starting_structure": "a calculated one from the Alexandria database"}, "values": {"net_doping_per_cm3": [1e+18, 1e+19, 1e+20, 1e+21], "seebeck_coefficient_microvolt_per_K": {"300 K": [486, 290, null, 47], "600 K": [578, 381, 194, 81], "900 K": [641, 443, 253, 114]}, "seebeck_coefficient_with_scattering_by_density_of_states_microvolt_per_K": {"300 K": [442, 248, null, 5], "600 K": [530, 333, null, null], "900 K": [578, 380, 189, null]}, "seebeck_coefficient_by_axis_microvolt_per_K": {"a": {"300 K": [488, 293, 120, 54], "600 K": [584, 386, 200, 93], "900 K": [653, 456, 266, 130]}, "c": {"300 K": [null, null, null, null], "600 K": [571, null, null, null], "900 K": [null, null, null, null]}}, "conductivity_over_relaxation_time_1e18_per_ohm_m_s": {"300 K": [0.03, 0.3, 3.0, 29], "600 K": [0.03, 0.3, 3.0, 29], "900 K": [0.03, 0.3, 3.0, 28]}, "conductivity_over_relaxation_time_by_axis_1e18_per_ohm_m_s": {"a": {"300 K": [0.026, 0.26, 2.6, 29], "600 K": [0.026, 0.26, 2.6, 29], "900 K": [0.027, 0.27, 2.7, 29]}, "c": {"300 K": [null, null, 3.9, null], "600 K": [0.038, null, null, null], "900 K": [null, null, null, null]}}, "undoped_seebeck_coefficient_microvolt_per_K": {"900 K": null}, "undoped_seebeck_coefficient_with_scattering_by_density_of_states_microvolt_per_K": {"900 K": 445}, "undoped_seebeck_coefficient_by_axis_microvolt_per_K": {"a": {"900 K": -404}, "c": {"900 K": null}}, "undoped_conductivity_over_relaxation_time_1e18_per_ohm_m_s": {"900 K": 0.00023}, "undoped_conductivity_over_relaxation_time_by_axis_1e18_per_ohm_m_s": {"a": {"900 K": 0.00027}, "c": {"900 K": null}}, "undoped_carriers_of_each_sign_per_cm3": {"900 K": 3500000000000000.0}, "fermi_level_below_the_valence_band_top_eV": {"300 K": [-0.08, -0.02, 0.08, 0.35], "600 K": [-0.22, -0.09, 0.05, 0.34], "900 K": [-0.37, -0.19, 0.0, 0.31]}, "conductivity_mass_in_electron_masses": {"300 K": [0.92, 0.93, 0.93, 0.97], "600 K": [0.93, 0.93, 0.94, 0.98], "900 K": [0.95, 0.95, 0.95, 1.0]}, "seebeck_mass_in_electron_masses": {"300 K": [0.94, 0.94, null, 1.6], "600 K": [0.96, 0.97, 0.98, 1.4], "900 K": [1.0, 1.0, 1.1, 1.4]}, "highest_power_factor_over_relaxation_time_1e10_W_per_m_K2_s": {"300 K": null, "600 K": 19, "900 K": 37}, "doping_at_that_power_factor_per_cm3": {"300 K": null, "600 K": 1e+21, "900 K": 1e+21}, "seebeck_coefficient_at_that_power_factor_microvolt_per_K": {"300 K": null, "600 K": 81, "900 K": 114}, "with_a_coefficient_of_at_least_100_microvolt_per_K": {"highest_power_factor_over_relaxation_time_1e10_W_per_m_K2_s": {"300 K": null, "600 K": null}, "doping_at_that_power_factor_per_cm3": {"300 K": null, "600 K": null}, "seebeck_coefficient_at_that_power_factor_microvolt_per_K": {"300 K": null, "600 K": null}}, "gap_of_these_bands_eV": 1.73}, "ground_state": {"method": "r²SCAN+rVV10", "program": "dft", "energy_above_hull_meV_per_atom": 24, "magnetic_order": "none"}, "notes_on_the_results": {"notes": ["The bands are r²SCAN's, corrected by a fit to HSE06's own levels at 48 k-points. Near the edges the fit misses a point that is left out of it by about 6 meV, on average.", "The bands have a gap of 1.73 eV, against a gap of 1.33 eV in r²SCAN with spin–orbit coupling.", "The sums count the calculated bands' states within 1.2 eV of the band edges, with BoltzTraP2's limit on the Fermi function's argument (fd._FD_XMAX) set to 60. For the second set, our script finds the mean squared velocity at each energy in bins of 0.005 meV, on up to eight randomly shifted k-meshes.", "BoltzTraP2 interpolated the bands from 196 k-points that symmetry leaves distinct, and misses further points near the edges by about 1 meV. The crystal's lattice planes lie up to 13.6 Å apart, so each k-point near a band edge was put on a line of 12 across the zone, at right angles to those planes. As a check, the sums were repeated with lines of half as many, and with a Fourier series that is smoother from one line to the next, each time with other random shifts. That changes the given tables of Seebeck coefficients and conductivities by 5% or less, with a coefficient's size taken as at least 86 μV/K and at most 500. Any that it changes by over 5%, or doesn't give, is null, as is an axis's coefficient wherever its conductivity is. So is any mass or power factor that rests on one, or itself changes by over 10%, or whose best doping isn't settled.", "The undoped values hang on the gap, and the coefficient above all on the assumption that electrons and holes have the same relaxation time. At 900 K they hold only for a perfect crystal, since a real one's defects can outnumber so few carriers. At 300 and 600 K so few carriers cross the gap that they aren't given.", "The highest power factor is sought among the dopings of 10¹⁷ to 10²¹ per cm³ that give the coefficient the carriers' own sign, and leave the Fermi level within 0.5 eV of the gap. At 600 and 900 K it is still rising at one of those limits. At 600 K its coefficient is under 100 μV/K in size, so the carriers' own conduction of heat would leave a poor thermoelectric.", "The remaining notes are on the crystal's structure and ground state.", "The crystal lies 24 meV per atom above another structure of this formula, a measured one (COD 1531960) in space group P6_3/mmc too but with its atoms arranged differently."]}, "run_times": {"this_property": ["r²SCAN single point, 2 runs (6 atoms): 5 s (98 k-points) and 6 s (432 k-points) on 4 vCPUs (AMD EPYC).", "r²SCAN single point with band energies, 3 runs (6 atoms, 98 k-points): from 4 s (bands at 16 k-points) to 6 s (bands at 67 k-points) on 4 vCPUs (AMD EPYC), summing to 15 s.", "r²SCAN+SOC single point with band energies, 5 runs (6 atoms, 98 k-points): from 7 s (bands at 9 k-points) to 14 s (bands at 16 k-points) on 4 vCPUs (AMD EPYC), summing to 47 s.", "r²SCAN+SOC single point with band energies, 2 runs (6 atoms, 98 k-points): 10 s (bands at 81 k-points) and 13 s (bands at 131 k-points) on 16 vCPUs.", "Gaussian-process model of a hybrid's correction to the bands, 3 runs: 1 s each on 4 vCPUs (AMD EPYC), summing to 3 s.", "HSE06+SOC single point with band energies, 2 runs (6 atoms, 98 k-points, light settings): 57 s (bands at 18 k-points) and 65 s (bands at 14 k-points) on 16 vCPUs (AMD EPYC).", "BoltzTraP2, band interpolation and Boltzmann transport, 3 runs (6 atoms, 7 bands): from 20 s (118 irreducible k-points) to 31 s (196 irreducible k-points) on 4 vCPUs (AMD EPYC), summing to 81 s.", "Together these used 49 vCPU-minutes."]}}